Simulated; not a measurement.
{"formula": "CaAl2Te4", "space_group": "P4/nbm", "property": "point defect", "of": {"defect": "interstitial H"}, "method": {"name": "DD-RSH-CAM supercell at one k-point, with the atoms held where r²SCAN+rVV10 left them after a search in PBEsol, and corrected for its size", "program": "VASP 6.6.1, with our DFT code for the band gap and the permittivities, and pydefect 0.10.1 for the correction", "known_error": "Hydrogen's levels were 0.13 eV from measured ones on average in eight semiconductors."}, "notes": ["Charges from +1 to −1 were calculated, in a supercell of 56 atoms whose images lie 13.2 Å apart. There, at one mean-value k-point, away from Γ, VASP relaxed nine defect structures with PBEsol, and then, with r²SCAN+rVV10, the best at each charge that the defect held. A relaxation stops, often at its first step in the second functional, once it is predicted to gain under 4 meV more in the first or 8 meV in the second, and that gain is counted. One that runs out of steps may have up to 50 meV left. The size correction (after Kumagai and Oba) uses a static permittivity of 12.2 to 12.9 by axis.", "Only its likeliest places were calculated, so a lower one may have been missed. Only the nearest neighbours are listed, so longer bonds may be left out.", "The remaining notes are on the crystal's structure and ground state.", "The gap in r²SCAN+rVV10 is typically 20 to 30% too narrow, by our tests.", "With spin–orbit coupling a gap in r²SCAN+rVV10 is usually too narrow, so it needn't be nearer the real one than the gap without."], "structure": {"origin_choice": 2, "cell": {"a": 8.08, "c": 6.703}, "sites": [["Ca", "2a", 0.25, 0.25, 0], ["Al", "2c", 0.75, 0.25, 0], ["Al", "2d", 0.75, 0.25, 0.5], ["Te", "8m", 0.0725, 0.9275, 0.2474]], "relaxed_in": "r²SCAN+rVV10", "starting_structure": "a calculated one, made by putting other elements into a structure from the Materials Project or the Crystallography Open Database and relaxing it with the learned potential PET-OMat"}, "values": {"host_band_gap_eV": 2.19, "stable_charges": [1, -1], "transition_levels": [{"charges": "+1/-1", "above_valence_band_eV": 1.39, "below_conduction_band_eV": 0.81}]}, "ground_state": {"method": "r²SCAN+rVV10", "program": "our DFT code", "energy_above_hull_meV_per_atom": 7, "magnetic_order": "none"}, "notes_on_the_results": {"notes": ["VASP then ran DD-RSH-CAM on three of the defect's structures and on the perfect cell, with the atoms held. Those are the states that were stable in r²SCAN or might become so, and the hybrid hasn't tested any other charge. The valence-band top is the perfect cell's highest level, moved by r²SCAN's step from its k-point to the true top, and the gap of 2.2 eV is DD-RSH-CAM's by our DFT code. These values leave out spin–orbit coupling, which narrows the ground state's gap by 0.12 eV. DD-RSH-CAM's share of exact exchange falls from 100% at short range to 14% at long range, which is the inverse of the crystal's electronic permittivity, and is half way between at 0.4 Å.", "As the Fermi level rises through the gap, the defect's charge goes from +1 to −1. (+1/−1) lies 1.39 eV above the valence-band top and 0.81 eV below the conduction-band bottom. It takes more than one electron at once (negative U), and there the charge 0 lies 0.78 eV higher by a hydrogen-like estimate.", "Counting from the valence-band top, the study from r²SCAN+rVV10's energies, in HSE06's gap of 2.0 eV, has (+1/−1) at 1.20 eV. That puts (+1/−1) 0.78 eV below HSE06's conduction-band bottom.", "At a charge of +1, it has 1 Te at 1.72 Å. At a charge of −1, it has 2 Ca at 2.18 Å, and 2 Ca atoms have moved 1.2 Å towards it."]}, "run_times": {"this_property": ["Our DFT code, r²SCAN DFPT permittivity and Born charges with their ground state (14 atoms, 36 k-points, further k-points of its own for the field's response): 37 s on 16 vCPUs (AMD EPYC).", "Our DFT code, RPA@r²SCAN dielectric matrix at one q-point with its ground state (14 atoms, 2 k-points, 1,826 empty bands, 150 eV screening cutoff): 91 s on 16 vCPUs (Intel Xeon).", "Our DFT code, DD-RSH-CAM single point (14 atoms, 36 k-points): 90 s on 16 vCPUs (Intel Xeon).", "Our DFT code, DD-RSH-CAM's screened stand-in single point with band energies (14 atoms, 36 k-points, bands at 1 k-point): 1.8 min on 16 vCPUs (Intel Xeon).", "Our DFT code, r²SCAN single point, 2 runs (14 atoms): 10 s (24 k-points) and 15 s (96 k-points) on 4 vCPUs (AMD EPYC).", "Our DFT code, r²SCAN single point with band energies (14 atoms, 24 k-points, bands at 53 k-points): 12 s on 16 vCPUs (AMD EPYC).", "Our DFT code, r²SCAN single point with band energies (14 atoms, 24 k-points, bands at 28 k-points): 20 s on 4 vCPUs (AMD EPYC).", "Our DFT code, HSE06 single point with band energies (14 atoms, 36 k-points, bands at 1 k-point): 53 s on 16 vCPUs (AMD EPYC).", "Our DFT code, r²SCAN single point with band energies (14 atoms, 54 k-points, bands at 4 k-points): 14 s on 4 vCPUs (Intel Xeon).", "Our DFT code, r²SCAN DFPT Γ-point phonons, permittivity and Born charges with their ground state (14 atoms, 36 k-points, further k-points of its own for the field's response): 1.8 min on 16 vCPUs (Intel Xeon).", "pydefect, finite-size charge corrections, 11 runs: 2 to 4 s each on 4 vCPUs, summing to 31 s.", "Its runs, timed or not, include those on the perfect crystal, and the semilocal search for the defect's structures."]}}